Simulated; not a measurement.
{"property": "core-level binding energies and their shifts (XPS)", "surface": "Ir(111), with a quarter layer of O in fcc hollows (2×2)", "species": "Ir(MeCp)(chd) ((1,3-cyclohexadiene)(methylcyclopentadienyl)iridium), adsorbed whole. Its Ir is bonded to 3 Ir and 1 O of the surface; 1 of its C is bonded to 1 Ir of the surface; 1 of its C is bonded to 1 O of the surface. Within the adsorbate 3 Ir–C bonds opened. Within the slab 2 Ir–O bonds opened.", "structure_from": "r²SCAN+rVV10 in our DFT code relaxed it, after a search with a learned potential. It's the lowest structure found in which the adsorbate stays whole, and its reactions, which may lead lower, weren't searched for. In that functional it lies at -2.20 eV from the clean slab and the free adsorbate.", "slab": "The slab was cut from the bulk crystal, with 4 atomic layers. The lowest 2 are held at the bulk's places. Here its cell has 65 Ir, 4 O, 12 C and 15 H in all, on 1.02 nm², which makes 0.98 of the added species per nm².", "definition": "A binding energy is the energy that takes one electron out of that atom's core shell, with the other electrons relaxed and the nuclei held, as in the main line of an X-ray photoelectron spectrum (XPS). It counts from the Fermi level. For a shift from a gas, the clean face's work function is added. A shift is this line less the other, so that a positive one is a higher binding energy. Its initial-state part is the change in the depth of the shell's Kohn–Sham level without a hole, and its final-state part is the rest, which is negative where the hole is better screened. Satellites, multiplets and vibrations are left out.", "method": "Plane-wave PAW DFT in VASP 6.6.1, in r²SCAN, RPBE and PBEsol, all on that one structure, with a cutoff of 450 eV, real-space projectors, Gaussian smearing of 0.15 eV, a shifted 3×3 mesh, and the Coulomb kernel cut off across the vacuum. The PAW files are Ir, O, C and H. Each energy is the difference of two self-consistent total energies, with and without the hole (ΔSCF). The hole is spherical and has no spin, and the rest of the core is frozen. The runs have no spin. The electron goes to the Fermi level. Our own classical correction, for a charge and its mirror image with the calculated dipole, takes out the repulsion of the hole's periodic images. Charges are Bader's, from critic2, and count the hole's own. They're only a rough guide to a shift, since a hole makes its atom's basin swell, and the border between two atoms of one element moves easily. So a species' gain of Bader electrons overstates what the hole draws from the slab, most of all where its atom is bonded to the surface. A bond here is a distance within about 0.4 Å of the sum of two covalent radii.", "scale": "The calculation gives only differences, so each functional is made to match one measured line of each element, which no shift depends on: Ir 4f7/2 at 60.8 eV from the Fermi level in iridium (as given by the X-Ray Data Booklet); C 1s at 290.84 eV in CH4 gas (as given by Wang and Chong, 2025); O 1s at 539.9 eV in H2O gas (as given by Ozaki et al., 2016).", "known_errors": "Our lab check was on faces of metals, clean and with atoms or small molecules. r²SCAN missed 19 measured shifts of the substrate's own top atoms by 0.07 eV on average, or 20% of their mean size (RPBE by 0.06 eV and PBEsol by 0.06 eV), and by 0.1 at most, and had the right sign in 15 of the 15 of 0.2 eV or more. It missed 34 binding energies by 0.20 eV on average, or 0.05% (RPBE by 0.26 eV and PBEsol by 0.27 eV), and by 0.7 at most. In a change of those from one species or surface to another it missed by 0.29 eV, or 23% of the changes' mean size. That met our own marks. It had no case like this one, with such a species on this sort of substrate, so these values' errors may be larger. A transition metal's own line in a compound is less sure: r²SCAN missed 6 measured shifts of Ti, Cr, Fe and Co between gases by 0.45 eV on average, or 18% (HSE06 by 0.30 eV). On the molecules by which we chose the PAW files, r²SCAN's shifts differed on average from those of all-electron PySCF, whose whole core relaxes, by 0.05 eV for C (1%; 10 molecules; 0.03 eV in the final-state part alone) and 0.03 eV for O (2%; 8 molecules; 0.05 eV in the final-state part alone). No all-electron calculation has tested the frozen core of Ir. In tests on Al, Cu or Ru, a line moved by 0.02 eV on average and 0.07 at most with the holes twice as far apart, at the same coverage (6 holes, in PBEsol); by 0.01 eV on average and 0.02 at most with a finer k-mesh (6 holes, in PBEsol); by 0.04 eV on average and 0.14 at most with a cutoff of 600 eV and exact projectors (6 holes, in r²SCAN). At the top of a tall species the holes' distance moved one by 0.11 eV. No thicker slab of a metal was tested. No shift of a surface species from a free molecule was checked against measurements, and such a one also has the error of the face's vacuum level. The lines are for this coverage, and include the field of the species in the other cells. In three PBEsol tests outside metals, a quarter of the coverage moved a line by 0.14 to 0.37 eV, or 14 to 27% of the species' change to the vacuum level. A line also depends on its structure: bonds 0.02 Å shorter moved one molecule's Hf 4f by 0.22 eV.", "doubts_on_the_structure": ["It counts as whole, but has 4 Ir–C bonds stretched by over 18%, and so has gone part of the way to a reaction."], "substrate": {"about": "Its own lines are of a hole in a supercell of 64 atoms of the bulk crystal, at the slab's calculated lattice. The scales' crystals have lattices of their own, so even a pure metal's line can differ a little from the one that sets its scale.", "binding_energy_eV": {"Ir 4f7/2": {"r²SCAN": 60.81, "RPBE": 60.81, "PBEsol": 60.81}}, "clean_face's_work_function_eV": {"r²SCAN": 5.71, "RPBE": 5.47, "PBEsol": 5.73}, "work_function_with_the_species_in_r²SCAN_eV": 4.0}, "lines": [{"line": "Ir 4f7/2", "atom": "Ir1", "which_is": "Ir in Ir(MeCp)(chd), bonded to 5 C, and to O and 3 Ir of the surface", "atoms_like_it_with_itself": 1, "bond_lengths_ang": {"C": [2.15, 2.17, 2.17, 2.18, 2.23], "surface O": [2.12], "surface Ir": [2.7, 2.73, 3.1]}, "height_over_the_clean_face's_outermost_heavy_atom_ang": 1.1, "binding_energy_eV": {"r²SCAN": 61.16, "RPBE": 61.11, "PBEsol": 61.07}, "shifts": [{"from": "the substrate's own line", "eV": {"RPBE": 0.3, "PBEsol": 0.26}, "initial-state_part_in_r²SCAN_eV": -0.22, "final-state_part_in_r²SCAN_eV": 0.57}, {"from": "free Ir(MeCp)(chd)'s Ir bonded to 9 C", "eV": {"r²SCAN": 0.22, "RPBE": 0.06, "PBEsol": 0.23}, "initial-state_part_in_r²SCAN_eV": 2.75, "final-state_part_in_r²SCAN_eV": -2.53}], "in_r²SCAN": {"bader_charge_without_and_with_the_hole_e": [0.55, 0.37], "species'_gain_of_bader_electrons_with_the_hole": 1.0, "correction_for_the_hole's_images_already_included_eV": -0.01}}, {"line": "C 1s", "atom": "C2", "which_is": "C in Ir(MeCp)(chd), bonded to H and 2 C, and to Ir of the surface", "atoms_like_it_with_itself": 1, "bond_lengths_ang": {"H": [1.09], "C": [1.46, 1.55], "surface Ir": [2.15]}, "height_over_the_clean_face's_outermost_heavy_atom_ang": 1.0, "binding_energy_eV": {"r²SCAN": 283.24, "RPBE": 283.35, "PBEsol": 283.47}, "shifts": [{"from": "free Ir(MeCp)(chd)'s C bonded to H, 2 C and Ir (the one at 290.02 eV in r²SCAN, 1.42, 1.43 and 2.27 Å from its heavy neighbours)", "eV": {"r²SCAN": -1.06, "RPBE": -1.12, "PBEsol": -0.93}, "initial-state_part_in_r²SCAN_eV": 1.24, "final-state_part_in_r²SCAN_eV": -2.3}], "in_r²SCAN": {"bader_charge_without_and_with_the_hole_e": [-0.12, -1.06], "species'_gain_of_bader_electrons_with_the_hole": 0.88, "correction_for_the_hole's_images_already_included_eV": -0.01}}, {"line": "C 1s", "atom": "C3", "which_is": "C in Ir(MeCp)(chd), bonded to 3 C, and to O of the surface", "atoms_like_it_with_itself": 1, "bond_lengths_ang": {"C": [1.51, 1.53, 1.55], "surface O": [1.45]}, "height_over_the_clean_face's_outermost_heavy_atom_ang": 1.7, "binding_energy_eV": {"r²SCAN": 285.35, "RPBE": 285.4, "PBEsol": 285.51}, "shifts": [{"from": "free Ir(MeCp)(chd)'s C bonded to 3 C and Ir", "eV": {"r²SCAN": 0.66, "RPBE": 0.56, "PBEsol": 0.7}, "initial-state_part_in_r²SCAN_eV": 2.41, "final-state_part_in_r²SCAN_eV": -1.75}], "in_r²SCAN": {"bader_charge_without_and_with_the_hole_e": [0.49, -0.57], "species'_gain_of_bader_electrons_with_the_hole": 1.11, "correction_for_the_hole's_images_already_included_eV": -0.02}}, {"line": "C 1s", "atom": "C4", "which_is": "C in Ir(MeCp)(chd), bonded to H, 2 C and Ir", "atoms_like_it_with_itself": 1, "bond_lengths_ang": {"H": [1.08], "C": [1.45, 1.53], "Ir": [2.17]}, "height_over_the_clean_face's_outermost_heavy_atom_ang": 2.4, "binding_energy_eV": {"r²SCAN": 283.4, "RPBE": 283.51, "PBEsol": 283.63}, "shifts": [{"from": "free Ir(MeCp)(chd)'s C bonded to H, 2 C and Ir (the one at 289.94 eV in r²SCAN, 1.44, 1.44 and 2.18 Å from its heavy neighbours)", "eV": {"r²SCAN": -0.83, "RPBE": -0.89, "PBEsol": -0.69}, "initial-state_part_in_r²SCAN_eV": 1.47, "final-state_part_in_r²SCAN_eV": -2.3}], "in_r²SCAN": {"bader_charge_without_and_with_the_hole_e": [-0.1, -1.07], "species'_gain_of_bader_electrons_with_the_hole": 0.87, "correction_for_the_hole's_images_already_included_eV": -0.02}}, {"line": "C 1s", "atom": "C5", "which_is": "C in Ir(MeCp)(chd), bonded to H, 2 C and Ir", "atoms_like_it_with_itself": 4, "bond_lengths_ang": {"H": [1.09], "C": [1.43, 1.51], "Ir": [2.18]}, "height_over_the_clean_face's_outermost_heavy_atom_ang": 2.3, "binding_energy_eV": {"r²SCAN": 284.1, "RPBE": 284.14, "PBEsol": 284.23}, "shifts": [{"from": "free Ir(MeCp)(chd)'s C bonded to H, 2 C and Ir (the one at 289.46 eV in r²SCAN, 1.44, 1.52 and 2.13 Å from its heavy neighbours)", "eV": {"RPBE": 0.18, "PBEsol": 0.33}, "initial-state_part_in_r²SCAN_eV": 2.52, "final-state_part_in_r²SCAN_eV": -2.17}], "in_r²SCAN": {"bader_charge_without_and_with_the_hole_e": [-0.1, -1.13], "species'_gain_of_bader_electrons_with_the_hole": 0.82, "range_of_the_like_atoms'_initial-state_shifts_from_this_one_eV": [-0.14, 0.19], "correction_for_the_hole's_images_already_included_eV": -0.02}}, {"line": "C 1s", "atom": "C6", "which_is": "C in Ir(MeCp)(chd), bonded to H and 2 C", "atoms_like_it_with_itself": 2, "bond_lengths_ang": {"H": [1.08], "C": [1.36, 1.46]}, "height_over_the_clean_face's_outermost_heavy_atom_ang": 1.6, "binding_energy_eV": {"r²SCAN": 283.15, "RPBE": 283.2, "PBEsol": 283.29}, "shifts": [{"from": "free Ir(MeCp)(chd)'s C bonded to H, 2 C and Ir (the mean of 2 such atoms, at 290.08 eV in r²SCAN)", "eV": {"r²SCAN": -1.22, "RPBE": -1.34, "PBEsol": -1.16}, "initial-state_part_in_r²SCAN_eV": 1.02, "final-state_part_in_r²SCAN_eV": -2.24}], "in_r²SCAN": {"bader_charge_without_and_with_the_hole_e": [-0.02, -1.25], "species'_gain_of_bader_electrons_with_the_hole": 0.79, "correction_for_the_hole's_images_already_included_eV": -0.01}}, {"line": "C 1s", "atom": "C7", "which_is": "C in Ir(MeCp)(chd), bonded to 3 H and C", "atoms_like_it_with_itself": 1, "bond_lengths_ang": {"H": [1.09, 1.09, 1.09], "C": [1.51]}, "height_over_the_clean_face's_outermost_heavy_atom_ang": 2.5, "binding_energy_eV": {"r²SCAN": 284.27, "RPBE": 284.37, "PBEsol": 284.32}, "shifts": [{"from": "free Ir(MeCp)(chd)'s C bonded to 3 H and C", "eV": {"r²SCAN": -0.63, "RPBE": -0.7, "PBEsol": -0.55}, "initial-state_part_in_r²SCAN_eV": 1.15, "final-state_part_in_r²SCAN_eV": -1.78}], "in_r²SCAN": {"bader_charge_without_and_with_the_hole_e": [0.02, -1.1], "species'_gain_of_bader_electrons_with_the_hole": 0.67, "correction_for_the_hole's_images_already_included_eV": -0.07}}, {"line": "C 1s", "atom": "C8", "which_is": "C in Ir(MeCp)(chd), bonded to 2 H and 2 C", "atoms_like_it_with_itself": 2, "bond_lengths_ang": {"H": [1.09, 1.1], "C": [1.51, 1.54]}, "height_over_the_clean_face's_outermost_heavy_atom_ang": 3.7, "binding_energy_eV": {"r²SCAN": 284.89, "RPBE": 284.94, "PBEsol": 284.95}, "shifts": [{"from": "free Ir(MeCp)(chd)'s C bonded to 2 H and 2 C", "eV": {"r²SCAN": 0.76, "RPBE": 0.6, "PBEsol": 0.75}, "initial-state_part_in_r²SCAN_eV": 2.34, "final-state_part_in_r²SCAN_eV": -1.58}], "in_r²SCAN": {"bader_charge_without_and_with_the_hole_e": [0.07, -1.05], "species'_gain_of_bader_electrons_with_the_hole": 0.78, "correction_for_the_hole's_images_already_included_eV": -0.15}}, {"line": "O 1s", "atom": "O9", "which_is": "surface O bonded to Ir, and to C and Ir of the species", "atoms_like_it_with_itself": 1, "bond_lengths_ang": {"Ir": [2.07], "species C": [1.45], "species Ir": [2.12]}, "height_over_the_clean_face's_outermost_heavy_atom_ang": 0.8, "binding_energy_eV": {"r²SCAN": 530.59, "RPBE": 530.71, "PBEsol": 530.91}, "in_r²SCAN": {"bader_charge_without_and_with_the_hole_e": [-0.97, -0.67], "correction_for_the_hole's_images_already_included_eV": -0.01}}, {"line": "Ir 4f7/2", "atom": "Ir10", "which_is": "surface Ir bonded to 9 Ir, and to Ir of the species", "atoms_like_it_with_itself": 3, "bond_lengths_ang": {"Ir": "2.63 to 2.75", "species Ir": [2.7]}, "height_over_the_clean_face's_outermost_heavy_atom_ang": -1.2, "binding_energy_eV": {"r²SCAN": 60.51, "RPBE": 60.52, "PBEsol": 60.53}, "shifts": [{"from": "the substrate's own line", "eV": {"r²SCAN": -0.3, "RPBE": -0.29, "PBEsol": -0.28}, "initial-state_part_in_r²SCAN_eV": -0.36, "final-state_part_in_r²SCAN_eV": 0.06}], "in_r²SCAN": {"bader_charge_without_and_with_the_hole_e": [-0.07, -0.23], "range_of_the_like_atoms'_initial-state_shifts_from_this_one_eV": [-0.18, 0.0], "correction_for_the_hole's_images_already_included_eV": 0.0}}, {"line": "Ir 4f7/2", "atom": "Ir11", "which_is": "surface Ir bonded to 9 Ir, and to C of the species", "atoms_like_it_with_itself": 1, "bond_lengths_ang": {"Ir": "2.69 to 2.79", "species C": [2.15]}, "height_over_the_clean_face's_outermost_heavy_atom_ang": -1.1, "binding_energy_eV": {"r²SCAN": 60.39, "RPBE": 60.41, "PBEsol": 60.41}, "shifts": [{"from": "the substrate's own line", "eV": {"r²SCAN": -0.42, "RPBE": -0.4, "PBEsol": -0.39}, "initial-state_part_in_r²SCAN_eV": -0.52, "final-state_part_in_r²SCAN_eV": 0.1}], "in_r²SCAN": {"bader_charge_without_and_with_the_hole_e": [0.06, -0.11], "correction_for_the_hole's_images_already_included_eV": 0.0}}], "agreement_of_the_functionals": {"shifts_whose_sign_they_agree_on": 10, "shifts_whose_sign_they_disagree_on": 0, "other_shifts_within_0.1_eV_of_zero_in_one_or_more": 1, "their_mean_span": "0.14 eV, or 22% of the shifts' mean size"}, "clean_face's_top_atoms'_binding_energies_in_r²SCAN_eV": ["O bonded to 3 Ir, 0.0 Å deep: 530.22", "Ir bonded to O and 9 Ir, 1.2 Å deep: 60.71", "Ir bonded to 9 Ir, 1.3 Å deep: 60.08", "Ir bonded to 12 Ir, 3.4 Å deep: 60.88"], "structure": {"about": "In Å, with z along the outward normal. The atoms with lines are numbered, and the rest of the species and the slab's nearest atoms follow.", "cell_ang": [[10.844, 0.0, 0.0], [-5.422, 9.391, 0.0], [0.0, 0.0, 23.0]], "atoms": ["Ir1 0.00 0.00 0.00", "C2 1.22 3.50 -0.09", "C3 1.61 2.15 0.57", "C4 0.35 1.71 1.30", "C5 -1.82 -0.27 1.17", "C6 -0.03 3.86 0.56", "C7 2.84 2.31 1.43", "C8 -1.56 -0.12 2.65", "O9 1.84 1.01 -0.30", "Ir10 -0.49 1.29 -2.32", "Ir11 0.92 3.59 -2.22", "C -0.57 2.83 1.26", "H 0.53 1.30 2.29", "H 3.70 2.58 0.81", "H 2.68 3.10 2.17", "H 3.06 1.37 1.95", "H 2.01 4.24 0.03", "H -0.46 4.85 0.49", "H -1.52 2.87 1.78", "C -0.21 -0.76 3.04", "C 0.55 -1.19 1.81", "C -0.15 -1.97 0.85", "C -1.47 -1.50 0.54", "H -2.39 -0.60 3.17", "H -1.59 0.93 2.93", "H 0.39 -0.07 3.64", "H -0.37 -1.64 3.66", "H 1.61 -1.40 1.92", "H 0.29 -2.80 0.31", "H -2.13 -2.02 -0.15", "H -2.70 0.24 0.78", "Ir 2.26 1.27 -2.31", "O 3.58 -4.16 -1.09", "O -1.81 -4.18 -1.03", "Ir -1.76 -1.05 -2.32", "O 0.90 9.87 -1.03", "Ir -1.81 3.57 -2.28", "Ir -3.14 1.30 -2.29", "Ir 0.89 2.07 -4.48", "Ir -1.82 2.07 -4.52", "Ir -0.45 -0.28 -4.52", "Ir 3.65 3.60 -2.32", "Ir 0.89 -1.09 -2.34", "Ir 2.21 6.00 -2.31", "Ir -0.40 6.01 -2.29", "Ir 2.24 4.40 -4.52", "Ir -0.45 4.40 -4.52", "Ir -0.42 -3.43 -2.33", "Ir 2.18 -3.38 -2.29", "Ir 0.90 8.27 -2.28", "Ir 3.59 -1.07 -2.36", "Ir 4.94 1.29 -2.28"]}, "run_times": ["the ground state of a slab in VASP, in PBEsol and then RPBE and then r²SCAN (96 atoms): 1,994 s on 16 vCPUs (Intel Xeon).", "a core hole of a slab in VASP, in PBEsol and then RPBE and then r²SCAN, 11 runs (96 atoms): 1,822 to 3,844 s each on 16 vCPUs (AMD EPYC, Intel Xeon)."]}